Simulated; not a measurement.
{"property": "how strain changes a hop's barrier", "host": "silicon", "formula": "Si", "defect": "an interstitial In", "symbol": "In_i", "method": "Plane-wave PAW DFT, in a supercell of 256 sites with one k-point away from Γ, Gaussian smearing of 0.01 eV and no symmetry, at 0 K and without vibrations, dispersion or spin–orbit coupling. The starts are the lowest form and the highest saddle of the lowest path for long-range travel that a search with elastic bands had found in r²SCAN, without strain and with an older build. r²SCAN relaxed the atoms to 0.005 eV/Å without strain, and to 0.01 at each strain of the series. The saddle, to twice those forces, came from a minimum-mode search that tested its curvature and order once but not its ends, and was mostly followed by relaxations across that mode and our own Newton steps along it. HSE06 and PBEsol each moved the atoms again, without strain. Each method has its own lattice and elastic constants, and its cutoff's middle is 450 eV in r²SCAN, 390 eV in HSE06 and 390 eV in PBEsol. Each relaxed cell was searched for lower electronic states. A strained one starts from the unstrained structure and magnetic order, so another form may come lower under strain. Dipoles come from the stress less the perfect supercell's, averaged over the defect's own symmetry. Charged formation energies have Kumagai and Oba's correction, with r²SCAN's static permittivity and its slope in the strain. Their dipoles take the band edge's own slope, in place of the program's estimated offset. A barrier is a plain difference of energies.", "known_error": "This kind missed its check against measurements. The main methods missed five measured migration volumes, all small, by 93% of their mean size on average. Only one was in a host with a gap, germanium, where r²SCAN has the right sign but over twice the size. No saddle's anisotropy was checked. A migration volume can depend on the supercell's size, mostly in oxides and Ge. In r²SCAN a larger supercell changed 13 of 77 migration volumes by over 10% and 0.5 Å³, with a median of 19% among those. Ten of them were among the 32 in oxides, and two among the five in Ge.", "definitions": "Strain and stress are positive in tension. The conventional cell's a lies along x and its b in the plane of x and y, and tensors are listed as xx, yy, zz, yz, xz and xy. The elastic dipole is minus the formation energy's slope in the strain, with the atoms' chemical potentials fixed. The relaxation volume is that energy's slope in the pressure, where 1 Å³ is 6.24 meV/GPa. It's the crystal's change of volume at a fixed number of sites. An atom's listed neighbours are only its nearest, and may leave out bonds that are over about a tenth longer. A charged defect's values depend on where its electrons go, and have the Fermi level tied to the valence band's top unless they name the conduction band. Where a strain splits either edge, dipoles and slopes take its mean. The barrier is the saddle's energy over the lowest form's, which needn't lie beside it, and leaves out the defect's formation. The migration dipole is the saddle's less the mean over the lowest form's orientations, and a positive migration volume means that pressure raises the barrier. Under biaxial strain the crystal is a film on the named plane with a free face, and under uniaxial stress a bar along the named direction with free sides, both by linear elasticity. Slopes are for the printed orientation under each equivalent plane or direction. The series takes at each sign the one that lowers the energy most, as if the defect could turn, and does so for the form and the saddle separately, so it gives the easiest copy of this hop, which needn't be enough for long-range travel. The barrier's slopes hold only while a strain splits the lowest form's orientations by less than kT.", "notes": ["In its lowest form the added In has taken a site of Si, and the atom between the sites is the Si that it ousted.", "Another form lay within 0.15 eV of the lowest, and could fall below it under strain.", "This charge needn't be the stable one at a given Fermi level.", "At a volume change of -1.5% in r²SCAN, the search took the saddle to another electronic state, 0.01 eV lower.", "At a volume change of +1.5% in r²SCAN, the search took the saddle to another electronic state, 0.04 eV lower.", "At a biaxial strain of -1% in r²SCAN, the search took the saddle to another electronic state, 0.01 eV lower.", "The series has no value for the saddle at a biaxial strain of +1% and a biaxial strain of +2%, since its run didn't finish."], "host_crystal": {"space_group": "Fd-3m", "a_b_c_Å": {"r²SCAN": [5.444, 5.444, 5.444], "HSE06": [5.439, 5.439, 5.439], "PBEsol": [5.432, 5.432, 5.432]}, "volume_per_atom_Å3": {"r²SCAN": 20.17, "HSE06": 20.11, "PBEsol": 20.04}, "bulk_modulus_GPa": {"r²SCAN": 97, "HSE06": 98, "PBEsol": 94}, "elastic_constants_in_r²SCAN_GPa": {"C11": 168, "C12": 61, "C44": 81}, "band_gap_eV": {"r²SCAN": 0.77, "HSE06": 1.14, "PBEsol": 0.47}, "gap_under_pressure_meV_per_GPa": {"r²SCAN": -17.7, "HSE06": -17.8, "PBEsol": -18.8}}, "lowest_form": {"charge": 1, "net_spin_μB": 0, "structure_in_r²SCAN": {"point_group_within_0.04_Å": "3m", "in_words": "One In has 2 Si at 2.43 to 2.49 Å and 3 Si at 2.71 Å, and lies 0.49 Å from a site of Si, which in the perfect crystal has 4 neighbours at a mean 2.36 Å. One Si lies between the sites, with 1 In at 2.49 Å and 6 Si at 2.60 to 2.61 Å. The host's other largest moves are Si by 0.56 Å.", "nearest_atoms_Å": ["Si -0.72 -0.72 -0.72", "In 0.72 0.72 0.72", "Si 2.12 2.12 2.12", "Si 1.85 -1.03 -1.02", "Si -1.03 1.85 -1.02", "Si -1.02 -1.02 1.85", "Si -2.38 -2.38 0.44", "Si 0.44 -2.38 -2.38", "Si -2.38 0.44 -2.38"]}, "Bader_charges_and_volumes_in_r²SCAN": "In +0.28 e and 23.0 Å³; Si +0.12 e and 16.1 Å³", "elastic_dipole_eV": {"r²SCAN": [12.6, 12.6, 12.6, 3.2, 3.2, 3.2], "HSE06": [12.8, 12.8, 12.8, 3.4, 3.4, 3.4], "PBEsol": [11.4, 11.4, 11.4, 2.7, 2.7, 2.7]}, "relaxation_volume_Å3": {"r²SCAN": 20.8, "HSE06": 21.0, "PBEsol": 19.5}, "relaxation_volume_with_the_Fermi_level_at_the_conduction_band_Å3": {"r²SCAN": 18.0, "HSE06": 18.1, "PBEsol": 16.5}}, "saddle": {"charge": 1, "net_spin_μB": 0, "structure_in_r²SCAN": {"point_group_within_0.04_Å": "m", "in_words": "One In has 3 Si at 2.46 to 2.54 Å and 2 Si at 2.83 Å, and lies 0.40 Å from a site of Si, which in the perfect crystal has 4 neighbours at a mean 2.36 Å. One Si lies between the sites, with 5 Si at 2.35 to 2.48 Å and 1 In at 2.54 Å. The host's other largest moves are Si by 0.38 Å.", "nearest_atoms_Å": ["Si 1.17 0.34 0.35", "In -1.17 -0.34 -0.35", "Si 0.72 1.17 -1.81", "Si 0.72 -1.81 1.17", "Si 3.39 1.06 1.06", "Si -2.32 -1.89 -1.89", "Si 2.01 2.58 -0.31", "Si 2.01 -0.31 2.58", "Si -2.31 1.23 1.24"]}, "elastic_dipole_eV": {"r²SCAN": [16.0, 13.8, 13.8, 3.4, -0.6, -0.6], "HSE06": [15.8, 13.0, 13.0, 6.0, -3.9, -3.9], "PBEsol": [13.9, 12.3, 12.3, 5.0, -3.3, -3.3]}, "relaxation_volume_Å3": {"r²SCAN": 24.0, "HSE06": 22.8, "PBEsol": 22.0}, "relaxation_volume_with_the_Fermi_level_at_the_conduction_band_Å3": {"r²SCAN": 21.2, "HSE06": 19.9, "PBEsol": 18.9}}, "hop": {"largest_moves_between_its_ends": "Si by (1.3, -1.1, -1.1) Å", "barrier_eV": {"r²SCAN": 0.98, "HSE06": 1.18, "PBEsol": 1.1}, "migration_dipole_eV": {"r²SCAN": [3.4, 1.2, 1.2, 3.4, -0.6, -0.6], "HSE06": [3.0, 0.2, 0.2, 6.0, -3.9, -3.9], "PBEsol": [2.5, 0.9, 0.9, 5.0, -3.3, -3.3]}, "migration_volume_Å3": {"r²SCAN": 3.2, "HSE06": 1.8, "PBEsol": 2.5}, "slopes_of_the_barrier": {"meV_per_%_of_biaxial_strain": {"(0 0 1), (0 1 0)": {"r²SCAN": -38, "HSE06": -30, "PBEsol": -27}, "(1 0 0)": {"r²SCAN": 1, "HSE06": 19, "PBEsol": 2}}, "meV_per_%_of_strain_under_uniaxial_stress": {"[1 1 0], [1 0 1]": {"r²SCAN": -12, "HSE06": 27, "PBEsol": 22}, "[1 -1 0], [1 0 -1]": {"r²SCAN": -24, "HSE06": -56, "PBEsol": -48}, "[0 1 1]": {"r²SCAN": -36, "HSE06": -55, "PBEsol": -52}, "[0 1 -1]": {"r²SCAN": 36, "HSE06": 73, "PBEsol": 55}}}, "classical_rates_with_an_assumed_prefactor_of_1e13_per_s": {"at_400_°C": {"log10_of_hops_per_s": {"r²SCAN": 5.7, "HSE06": 4.2, "PBEsol": 4.7}, "factor_at_1_GPa_of_pressure": {"r²SCAN": 0.71, "HSE06": 0.82, "PBEsol": 0.77}, "range_of_the_methods_in_decades": 1.5}, "at_1000_°C": {"log10_of_hops_per_s": {"r²SCAN": 9.1, "HSE06": 8.3, "PBEsol": 8.6}, "factor_at_1_GPa_of_pressure": {"r²SCAN": 0.83, "HSE06": 0.9, "PBEsol": 0.87}, "range_of_the_methods_in_decades": 0.8}}}, "agreement_of_the_methods": "Each of the defect's volumes and slopes has 3 methods. Of the 11 that aren't close to zero, they differ on the sign of 1 (the uniaxial slope for the barrier on [1 1 0]), and their range is a median 35% of the largest size.", "series_in_r²SCAN": {"hydrostatic_pressure": {"volume_change_%": [-1.5, 0.0, 1.5], "pressure_GPa": [1.5, 0.0, -1.4], "lowest_form": {"mean_distance_from_In_to_its_5_nearest_Si_Å": [2.601, 2.61, 2.62]}, "saddle": {"mean_distance_from_In_to_its_3_nearest_Si_Å": [2.496, 2.503, 2.511]}, "barrier_eV": [1.01, 0.98, 0.954]}, "biaxial_strain_on_(0 0 1)_unless_another_is_named": {"strain_%": [-2.0, -1.0, 0.0, 1.0, 2.0], "stress_GPa": [-3.91, -1.9, 0.0, 1.78, 3.46], "volume_change_per_unit_strain": 1.27, "lowest_form": {"mean_distance_from_In_to_its_5_nearest_Si_Å": [2.595, 2.602, 2.61, 2.618, 2.628]}, "saddle": {"plane": ["(1 0 0)", "(1 0 0)", null, null, null], "mean_distance_from_In_to_its_3_nearest_Si_Å": [2.492, 2.497, 2.503, null, null]}, "barrier_eV": [0.972, 0.977, 0.98, null, null]}, "uniaxial_stress_along_[1 1 0]_unless_another_is_named": {"strain_%": [-1.0, 0.0, 1.0], "stress_GPa": [-1.76, 0.0, 1.69], "volume_change_per_unit_strain": 0.59, "lowest_form": {"direction": ["[1 -1 0]", null, "[1 1 0]"], "mean_distance_from_In_to_its_5_nearest_Si_Å": [2.61, 2.61, 2.616]}, "saddle": {"direction": ["[0 1 -1]", null, "[0 1 1]"], "mean_distance_from_In_to_its_3_nearest_Si_Å": [2.505, 2.503, 2.511]}, "barrier_eV": [0.972, 0.98, 0.974]}}, "run_times": ["r²SCAN relaxation and search for lower states of the perfect supercell, in the DFT code (256 atoms): 158 s on 16 vCPUs (AMD EPYC).", "r²SCAN relaxation and search for lower states, in the DFT code (257 atoms): 130 s on 16 vCPUs (AMD EPYC).", "r²SCAN relaxations and searches for lower states under strain of the perfect supercell, in the DFT code, 7 runs (256 atoms): 170 to 336 s each on 16 vCPUs (AMD EPYC).", "r²SCAN relaxations and searches for lower states under strain, in the DFT code (257 atoms): 890 s on 16 vCPUs (AMD EPYC).", "r²SCAN saddle search and search for lower states, in the DFT code (257 atoms): 1,241 s on 16 vCPUs (AMD EPYC).", "r²SCAN saddle searches and searches for lower states under strain, in the DFT code (257 atoms): 29,712 s on 16 vCPUs (AMD EPYC).", "HSE06 relaxation and search for lower states of the perfect supercell, in the DFT code (256 atoms): 30 s on one H200.", "HSE06 relaxation and search for lower states, in the DFT code (257 atoms): 33 s on one H200.", "HSE06 saddle search and search for lower states, in the DFT code (257 atoms): 64 s on one H200.", "PBEsol relaxation and search for lower states of the perfect supercell, in the DFT code (256 atoms): 60 s on 16 vCPUs (AMD EPYC).", "PBEsol relaxation and search for lower states, in the DFT code (257 atoms): 208 s on 16 vCPUs (Intel Xeon).", "PBEsol saddle search and search for lower states, in the DFT code (257 atoms): 222 s on 16 vCPUs (AMD EPYC)."]}